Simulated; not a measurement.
{"formula": "SrRu2O6", "space_group": "P-31m", "property": "a calculation that gave no result", "of": {"calculation": "a search for hops corrected by DFT", "settings": {"ion": "O", "by": "vacancy", "directions": 1}}, "method": {"name": "a search for hops corrected by DFT, for the crystal as relaxed in r²SCAN", "program": "UPET 0.3.1, and the DFT code"}, "notes": ["The remaining notes are on the crystal's structure and ground state.", "r²SCAN can choose the wrong magnetic order, or give one to a crystal that really has none."], "caution": "The crystal's structure or ground state is in some doubt; see the notes after the results.", "structure": {"cell": {"a": 5.216, "c": 5.255}, "sites": [["Sr", "1a", 0, 0, 0], ["Ru", "2d", "1/3", "2/3", 0.5], ["O", "6k", 0.379, 0, 0.2999]], "relaxed_in": "r²SCAN", "starting_structure": "a calculated one from the Materials Project"}, "ground_state": {"method": "r²SCAN", "program": "dft", "energy_above_hull_meV_per_atom": 0, "magnetic_order": "antiferromagnetic"}, "notes_on_the_results": {"notes": ["No barrier is given for O by vacancies, since one candidate hop's saddle wasn't reached or wasn't sought, and the learned potential's rough energy halfway along it leaves open that this hop gives a lower path. The search ran in the learned potential PET-OMat, in a supercell of 54 atoms that repeats every 9.0 Å, with the crystal's lattice held. The vacancy is made by removing O²⁻, against a uniform background charge. Energies are counted from the vacancy's lowest form, and the potential's values, with the same correction for the cell's size, are in brackets. Those come from structures that the potential relaxed and DFT didn't. The hops calculated in r²SCAN are one of 2.89 Å along ⟨101⟩, with its saddle at 0.82 eV (0.77); one of 2.83 Å in the ab plane, at 0.98 eV (0.81). The potential's own energies, on structures that it relaxed and DFT didn't, give 0.81 eV. Taken as they stand, DFT's give a path in the ab plane at 0.98 eV, which includes −0.05 eV for the cell's size, from structures that the potential relaxed and DFT didn't. That figure fails a check, so it may be far off, and doesn't count as a value. In the supercell the potential has 0.86 eV for the saddle that limits its own easiest path, and on the same structures, with no atom moved, a second potential, MACE-MPA-0, has 0.91 eV.", "The remaining notes are on the crystal's structure and ground state.", "Without a U, the gap in r²SCAN of a compound with moments on an open d shell can be several times too narrow.", "The ground state leaves out spin–orbit coupling, which is strong on Ru, and can change or remove the moments, and with them the order and any gap."]}, "run_times": {"this_calculation": ["The learned potential PET-OMat, relaxations and nudged elastic bands for a vacancy's hops (53 atoms, at least 5 paths, minima and saddles relaxed again with 323 atoms): 14 min on 16 vCPUs (AMD EPYC).", "The learned potential PET-OMat, finite-difference Hessian to precondition DFT's steps, 3 runs (53 atoms): 33 to 35 s each on 4 vCPUs (AMD EPYC), summing to 1.7 min.", "r²SCAN single point, 20 runs (53 atoms, 1 k-point, spin-polarised, charged cell): 22 to 36 s each on 4 vCPUs (AMD EPYC), summing to 9.2 min.", "Together these used 4.4 vCPU-hours."]}}